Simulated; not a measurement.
{"formula": "C3H10NO3P", "space_group": "P2_1", "property": "electric field gradients and quadrupole couplings", "method": {"name": "r²SCAN+rVV10", "program": "dft", "known_error": "In our tests on 74 crystals, 83 quadrupole couplings of various elements lay typically 10% from the measured ones, and within 25% four times in five, though small ones can be far off."}, "notes": ["The gradients are for atoms at rest. Vzz is the tensor's principal value of largest size. A coupling is the size of eQVzz/h, for the isotope's tabulated quadrupole moment Q (Stone, IAEA, INDC(NDS)-0833, 2021). A site's number counts its element's sites in the structure's order.", "Our tests had no ²H, and no ¹⁴N in a molecule. Where water or a CH₃, NH₃ or NH₄ group turns, a measured coupling is an average, and can be far smaller.", "The remaining notes are on the crystal's structure and ground state.", "In a crystal of molecules, the gap in r²SCAN+rVV10 was typically 35 to 45% narrower than by G₀W₀ in our tests."], "structure": {"cell": {"a": 9.326, "b": 6.21, "c": 10.539, "beta": 105.37}, "sites": [["C", "2a", 0.1023, 0, 0.0606], ["C", "2a", 0.1969, 0.8269, 0.737], ["C", "2a", 0.204, 0.1507, 0.1586], ["C", "2a", 0.2262, 0.0788, 0.3011], ["C", "2a", 0.3346, 0.8371, 0.8527], ["C", "2a", 0.3653, 0.6301, 0.9331], ["H", "2a", -0.0045, 0.981, 0.0838], ["H", "2a", 0.0405, 0.6876, 0.2707], ["H", "2a", 0.0814, 0.065, 0.9613], ["H", "2a", 0.1012, 0.7764, 0.7718], ["H", "2a", 0.1106, 0.6354, 0.5687], ["H", "2a", 0.1183, 0.0571, 0.3221], ["H", "2a", 0.1507, 0.8397, 0.0625], ["H", "2a", 0.1562, 0.3128, 0.1488], ["H", "2a", 0.2486, 0.5168, 0.6783], ["H", "2a", 0.2644, 0.4012, 0.3589], ["H", "2a", 0.2674, 0.5785, 0.9636], ["H", "2a", 0.287, 0.2266, 0.4867], ["H", "2a", 0.288, 0.718, 0.5858], ["H", "2a", 0.3124, 0.1639, 0.1372], ["H", "2a", 0.3189, 0.9702, 0.9156], ["H", "2a", 0.3986, 0.4981, 0.8785], ["H", "2a", 0.4186, 0.2513, 0.4117], ["H", "2a", 0.4304, 0.8809, 0.8163], ["H", "2a", 0.4546, 0.656, 1.0222], ["H", "2a", 0.458, 0.2638, 0.7018], ["P", "2a", 0.1465, 0.0867, 0.653], ["P", "2a", 0.3229, 0.8218, 0.3443], ["O", "2a", 0.0453, 0.0348, 0.5208], ["O", "2a", 0.0699, 0.2163, 0.746], ["O", "2a", 0.2089, 0.6464, 0.2939], ["O", "2a", 0.2867, 0.211, 0.653], ["O", "2a", 0.3962, 0.816, 0.4903], ["O", "2a", 0.441, 0.8279, 0.2614], ["N", "2a", 0.2135, 0.6646, 0.6377], ["N", "2a", 0.304, 0.2489, 0.3939]], "relaxed_in": "r²SCAN+rVV10", "starting_structure": "a measured one from the Crystallography Open Database"}, "values": {"sites": {"C1": {"Vzz_1e21_V_per_m2": 0.88, "asymmetry": 0.38}, "C2": {"Vzz_1e21_V_per_m2": 3.42, "asymmetry": 0.2}, "C3": {"Vzz_1e21_V_per_m2": 1.05, "asymmetry": 0.61}, "C4": {"Vzz_1e21_V_per_m2": 3.61, "asymmetry": 0.19}, "C5": {"Vzz_1e21_V_per_m2": 0.89, "asymmetry": 0.55}, "C6": {"Vzz_1e21_V_per_m2": 0.75, "asymmetry": 0.21}, "H1": {"Vzz_1e21_V_per_m2": 2.78, "asymmetry": 0.04, "isotope": "2H", "quadrupole_coupling_size_MHz": 0.192, "highest_NQR_line_MHz": 0.146}, "H2": {"Vzz_1e21_V_per_m2": 2.33, "asymmetry": 0.11, "isotope": "2H", "quadrupole_coupling_size_MHz": 0.161, "highest_NQR_line_MHz": 0.125}, "H3": {"Vzz_1e21_V_per_m2": 2.76, "asymmetry": 0.02, "isotope": "2H", "quadrupole_coupling_size_MHz": 0.191, "highest_NQR_line_MHz": 0.144}, "H4": {"Vzz_1e21_V_per_m2": 2.65, "asymmetry": 0.06, "isotope": "2H", "quadrupole_coupling_size_MHz": 0.183, "highest_NQR_line_MHz": 0.14}, "H5": {"Vzz_1e21_V_per_m2": 2.03, "asymmetry": 0.06, "isotope": "2H", "quadrupole_coupling_size_MHz": 0.14, "highest_NQR_line_MHz": 0.107}, "H6": {"Vzz_1e21_V_per_m2": 2.58, "asymmetry": 0.06, "isotope": "2H", "quadrupole_coupling_size_MHz": 0.178, "highest_NQR_line_MHz": 0.136}, "H7": {"Vzz_1e21_V_per_m2": 2.79, "asymmetry": 0.03, "isotope": "2H", "quadrupole_coupling_size_MHz": 0.193, "highest_NQR_line_MHz": 0.146}, "H8": {"Vzz_1e21_V_per_m2": 2.67, "asymmetry": 0.04, "isotope": "2H", "quadrupole_coupling_size_MHz": 0.184, "highest_NQR_line_MHz": 0.14}, "H9": {"Vzz_1e21_V_per_m2": 2.92, "asymmetry": 0.02, "isotope": "2H", "quadrupole_coupling_size_MHz": 0.202, "highest_NQR_line_MHz": 0.153}, "H10": {"Vzz_1e21_V_per_m2": 2.23, "asymmetry": 0.07, "isotope": "2H", "quadrupole_coupling_size_MHz": 0.154, "highest_NQR_line_MHz": 0.118}, "H11": {"Vzz_1e21_V_per_m2": 2.8, "asymmetry": 0.04, "isotope": "2H", "quadrupole_coupling_size_MHz": 0.193, "highest_NQR_line_MHz": 0.147}, "H12": {"Vzz_1e21_V_per_m2": 2.44, "asymmetry": 0.06, "isotope": "2H", "quadrupole_coupling_size_MHz": 0.169, "highest_NQR_line_MHz": 0.129}, "H13": {"Vzz_1e21_V_per_m2": 2.26, "asymmetry": 0.06, "isotope": "2H", "quadrupole_coupling_size_MHz": 0.156, "highest_NQR_line_MHz": 0.119}, "H14": {"Vzz_1e21_V_per_m2": 2.72, "asymmetry": 0.04, "isotope": "2H", "quadrupole_coupling_size_MHz": 0.188, "highest_NQR_line_MHz": 0.143}, "H15": {"Vzz_1e21_V_per_m2": 2.74, "asymmetry": 0.03, "isotope": "2H", "quadrupole_coupling_size_MHz": 0.189, "highest_NQR_line_MHz": 0.143}, "H16": {"Vzz_1e21_V_per_m2": 2.77, "asymmetry": 0.04, "isotope": "2H", "quadrupole_coupling_size_MHz": 0.191, "highest_NQR_line_MHz": 0.145}, "H17": {"Vzz_1e21_V_per_m2": 2.69, "asymmetry": 0.04, "isotope": "2H", "quadrupole_coupling_size_MHz": 0.186, "highest_NQR_line_MHz": 0.141}, "H18": {"Vzz_1e21_V_per_m2": 2.71, "asymmetry": 0.03, "isotope": "2H", "quadrupole_coupling_size_MHz": 0.187, "highest_NQR_line_MHz": 0.142}, "H19": {"Vzz_1e21_V_per_m2": 2.83, "asymmetry": 0.03, "isotope": "2H", "quadrupole_coupling_size_MHz": 0.196, "highest_NQR_line_MHz": 0.149}, "H20": {"Vzz_1e21_V_per_m2": 2.72, "asymmetry": 0.08, "isotope": "2H", "quadrupole_coupling_size_MHz": 0.188, "highest_NQR_line_MHz": 0.145}, "P1": {"Vzz_1e21_V_per_m2": 3.07, "asymmetry": 0.76}, "P2": {"Vzz_1e21_V_per_m2": 3.61, "asymmetry": 0.25}, "O1": {"Vzz_1e21_V_per_m2": 7.28, "asymmetry": 0.18, "isotope": "17O", "quadrupole_coupling_size_MHz": 4.51, "highest_NQR_line_MHz": 1.34}, "O2": {"Vzz_1e21_V_per_m2": 10.7, "asymmetry": 0.72, "isotope": "17O", "quadrupole_coupling_size_MHz": 6.63, "highest_NQR_line_MHz": 1.84}, "O3": {"Vzz_1e21_V_per_m2": 7.71, "asymmetry": 0.4, "isotope": "17O", "quadrupole_coupling_size_MHz": 4.77, "highest_NQR_line_MHz": 1.39}, "O4": {"Vzz_1e21_V_per_m2": 8.2, "asymmetry": 0.08, "isotope": "17O", "quadrupole_coupling_size_MHz": 5.08, "highest_NQR_line_MHz": 1.52}, "O5": {"Vzz_1e21_V_per_m2": 7.75, "asymmetry": 0.14, "isotope": "17O", "quadrupole_coupling_size_MHz": 4.8, "highest_NQR_line_MHz": 1.43}, "O6": {"Vzz_1e21_V_per_m2": 11.9, "asymmetry": 0.64, "isotope": "17O", "quadrupole_coupling_size_MHz": 7.34, "highest_NQR_line_MHz": 2.06}, "N1": {"Vzz_1e21_V_per_m2": 3.07, "asymmetry": 0.56, "Vzz_axis": "towards a neighbouring C", "isotope": "14N", "quadrupole_coupling_size_MHz": 1.52, "highest_NQR_line_MHz": 1.35}, "N2": {"Vzz_1e21_V_per_m2": 2.89, "asymmetry": 0.26, "Vzz_axis": "towards a neighbouring C", "isotope": "14N", "quadrupole_coupling_size_MHz": 1.43, "highest_NQR_line_MHz": 1.17}}}, "ground_state": {"method": "r²SCAN+rVV10", "program": "dft", "energy_above_hull_meV_per_atom": 69, "magnetic_order": "none"}, "notes_on_the_results": {"notes": ["By Löwdin's projections, N1's p orbital along the axis of Vzz holds 1.26 electrons, and the two across it 1.43 each on average; N2's p orbital along the axis of Vzz holds 1.26 electrons, and the two across it 1.42 each on average. These counts move charge from anions to cations, so they compare only between sites with like neighbours, and to about 0.03 electron. In our tests an imbalance of under 0.2 electron followed the gradient poorly."]}, "run_times": {"this_property": ["r²SCAN+rVV10 single point with electric field gradients (72 atoms, 72 k-points): 40 s on 16 vCPUs (Intel Xeon).", "r²SCAN+rVV10 single point (72 atoms, 72 k-points): 43 s on 16 vCPUs (AMD EPYC).", "Together these used 22 vCPU-minutes."]}}